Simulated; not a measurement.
{"formula": "GaP", "space_group": "F-43m", "property": "the electronic and static permittivities, Born charges and optical vibrations at Γ", "method": {"name": "the dielectric response, starting from the crystal as relaxed in PBEsol", "program": "our DFT code", "run_in": "PBEsol", "as_run": ["Our DFT code calculated the response to a field and the vibrations at Γ by perturbation theory in PBEsol, for the relaxed crystal. The k-mesh may be coarse for the vibrations. It wasn't refined further, since a small error in their forces would change the static permittivity by under 4%."], "by_quantity": ["birefringence: PBEsol, of the electrons alone, at long wavelengths; in size", "refractive index: PBEsol, of the electrons alone, at long wavelengths"], "in_general": "Perturbation theory gives the electronic permittivity and, except in most magnets, the Born charges. Where it can't take the ground state's functional, another stands in. Harmonic vibrations give the ions' part. Against measurements, r²SCAN's electronic permittivity was typically 5% off (HSE06's 2%), at worst 31% high or 66% low, and the top frequency 3%. Across 120 crystals, r²SCAN's static permittivity was typically 4% off below 20, and 21% above. Our DFT code gives the electrons' response and force constants. A repeat uses VASP. Our own scripts take slopes where runs give only forces or Berry phases, impose symmetry and sum rules, find the modes, and apply Gonze and Lee's formulas."}, "caution": "Some of these results are doubtful; see the notes after them.", "values": {"electronic_permittivity": 10.63, "static_permittivity": 12.6, "refractive_index": 3.261, "birefringence": 0, "lowest_optical_vibration_at_Γ_in_cm⁻¹": 357, "highest_vibration_at_Γ_without_the_longitudinal_shift_in_cm⁻¹": 357, "highest_vibration_at_Γ_with_the_longitudinal_shift_in_cm⁻¹": 389}, "structure": {"cell": {"a": 5.439}, "sites": [["Ga", "4a", 0, 0, 0], ["P", "4c", 0.25, 0.25, 0.25]], "relaxed_in": "PBEsol", "starting_structure": "a measured one from the Crystallography Open Database"}, "notes_on_the_results": {"notes": ["Our DFT code calculated the response to a field and the vibrations at Γ by perturbation theory in PBEsol, for the relaxed crystal. The k-mesh may be coarse for the vibrations. It wasn't refined further, since a small error in their forces would change the static permittivity by under 4%.", "Electronic permittivity ε∞, with the ions held: 10.63. Well below the gap and above the vibrations, the mean gives a refractive index of 3.261.", "Born charges in e, as means over directions: Ga +2.11, P −2.11.", "Static permittivity, with the ions free and the cell held: 12.6. The ions' part comes from the vibration at 357 cm⁻¹, whose kinetic energy is 69% P and 31% Ga.", "Optical vibrations at Γ, without the longitudinal shift, in cm⁻¹: 357* (×3). Those marked * are infrared-active. With the field that a long polar wave brings, the highest frequency in any direction is 389 cm⁻¹."]}, "run_times": {"this_calculation": ["Our DFT code, PBEsol DFPT Γ-point phonons, permittivity and Born charges with their ground state (2 atoms, 7×7×7 k-mesh, 10×10×10 non-uniform k-mesh for the field's response in a reduced basis): 11 s on 4 vCPUs (Intel Xeon)."]}}